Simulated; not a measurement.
{"formula": "PSeS3", "space_group": "P2_1/c", "property": "relaxed structure and formation energy", "method": {"name": "r²SCAN+rVV10", "program": "dft", "known_error": "On layered crystals in our tests, it missed measured formation enthalpies by 0.08 eV per atom and volumes by 1.9% on average. Its competing phases and elements may have used any of our builds. Put on one zero, their energies agreed within 0.13 meV per atom in nine of ten, but about one magnetic run in fifty ended in another state."}, "notes": ["The hull is built from a list of measured and predicted phases of these elements, in the same method. Most of those were relaxed by a learned potential and then loosely by DFT, which in a few left the potential's cell as it was.", "A label such as S1 counts that element's sites, in the structure's order.", "Our list of phases has no other structure of this formula, so none was compared.", "The gap in r²SCAN+rVV10 is typically 20 to 30% too narrow, by our tests."], "caution": "Some of these results are doubtful; see the notes after them.", "values": {"formation_energy_eV_per_atom": -0.088, "energy_above_hull_meV_per_atom": 64, "cohesive_energy_eV_per_atom": 3.18, "band_gap_eV": 1.85, "gap_is_direct": false, "least_direct_gap_eV": 1.93, "density_g_per_cm3": 2.64, "volume_Å3_per_atom": 25.96, "magnetic_order": "none", "dimensions_of_bonding": 2, "is_polar": false, "nearest_neighbours_Å": {"P–S": 1.93, "Se–S": 2.19}, "neighbours": {"P": "3 S (1 at 1.93, 1 at 2.10 and 1 at 2.15 Å) and 1 P at 2.23 Å", "Se": "2 S at 2.19 and 2.22 Å (103° apart)", "S1": "1 P at 2.15 Å and 1 Se at 2.19 Å (P–S–Se 101°)", "S2": "1 P at 2.10 Å and 1 Se at 2.22 Å (P–S–Se 105°)", "S3": "1 P at 1.93 Å"}, "lowest_mixture_of_other_formulas": [{"formula": "P2S7", "space_group": "P-1", "share_of_atoms": 0.45, "formation_energy_eV_per_atom": -0.174, "structure_is_from": "the Materials Project"}, {"formula": "P4S10", "space_group": "P-1", "share_of_atoms": 0.35, "formation_energy_eV_per_atom": -0.209, "structure_is_from": "the Materials Project"}, {"formula": "Se", "share_of_atoms": 0.2}], "energy_above_that_mixture_meV_per_atom": 64}, "structure": {"cell": {"a": 6.576, "b": 9.328, "c": 9.723, "beta": 119.48}, "sites": [["P", "4e", 0.0891, 0.082, 0.0947], ["Se", "4e", 0.102, 0.6218, 0.1469], ["S", "4e", 0.195, 0.8218, 0.8896], ["S", "4e", 0.208, 0.2412, 0.9982], ["S", "4e", 0.3511, 0.0059, 0.2834]], "relaxed_in": "r²SCAN+rVV10", "before_relaxation": {"source": "a calculated one from the Open Quantum Materials Database", "space_group": "P2_1/c", "cell": {"a": 6.866, "b": 8.462, "c": 11.468, "beta": 124.74}, "sites": [["P", "4e", 0.1312, 0.0984, 0.0677], ["Se", "4e", 0.0812, 0.6645, 0.2401], ["S", "4e", 0.0931, 0.7339, 0.9203], ["S", "4e", 0.2378, 0.2197, 0.9515], ["S", "4e", 0.4147, 0.0256, 0.2423]]}}, "notes_on_the_results": {"notes": ["DFT reaches this structure both by itself and after a learned potential has taken the relaxation's first steps. No distortion of lower symmetry was looked for, except any that an order of spins or orbitals brings, so the crystal may be unstable against one.", "The crystal's relaxation moved far from the starting structure.", "The strongest bonds, judged by their lengths, form layers, and the shortest contact between those is Se–S at 3.49 Å.", "The formation energy is relative to black P (measured enthalpies usually start from red P or else from white P, which lies higher), trigonal Se and orthorhombic S₈.", "No moments survive from a start with parallel spins.", "The band gap is indirect, from Γ to a point near k = (0.06, 0.01, 0.29). At their nearest, the two edges' k-points lie 0.26 Å⁻¹ apart. The least direct gap lies at a point near k = (0.01, 0.01, 0.27). Here k is in the reciprocal axes of the conventional cell."]}, "run_times": {"relaxation_and_ground_state": ["The learned potential PET-MAD, first guess at the structure, which DFT may not use (20 atoms): 39 s on 4 vCPUs (AMD EPYC).", "r²SCAN+rVV10 single point, 2 runs (20 atoms, spin-polarised): 8 s (20 k-points) and 8 s (24 k-points) on 16 vCPUs.", "r²SCAN+rVV10 relaxation, 6 runs (20 atoms): from 6 s (12 k-points, 2 steps) to 27 s (20 k-points, 14 steps) on 16 vCPUs (AMD EPYC), summing to 97 s.", "r²SCAN+rVV10 single point with band energies, 3 runs (20 atoms, 20 k-points): from 12 s (bands at 51 k-points) to 15 s (bands at 55 k-points) on 16 vCPUs (AMD EPYC), summing to 41 s.", "Together these used 44 vCPU-minutes."]}}